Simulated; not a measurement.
{"material": "amorphous As₁₃Se₅₈S₂₉", "nominal_atomic_percent": {"As": 13.0, "S": 29.0, "Se": 58.0}, "how_its_cells_were_made": "A learned potential (a NEP) cooled 6 melts of about 100 atoms (starting temperature 1200 K) at 0.7 K/ps, under 0.3 GPa, and another, PET-MAD, annealed them. VASP, in r²SCAN+rVV10 without spin, then relaxed each glass's atoms and volume at 0 K. The melts were cooled under a load, which was chosen to bring six trial glasses near their measured densities. So fast a quench leaves more disorder than a real glass has, and the composition may really crystallise or unmix.", "cell": "Number 6 of 6. One cell's values scatter about the glass's.", "atoms_in_the_cell": {"As": 14, "S": 30, "Se": 60}, "structure": {"method": "A learned potential's quench, last relaxed in r²SCAN+rVV10 by our DFT code.", "cubic_cell_side_angstrom": 14.511, "positions_angstrom": {"As": [[7.44, 6.06, 5.7], [12.39, 5.36, 0.07], [6.26, 10.64, 13.62], [12.48, 4.82, 7.37], [7.11, 3.27, 10.46], [8.99, 3.59, 7.55], [4.63, 3.8, 4.26], [14.07, 14.38, 3.33], [12.05, 6.79, 3.42], [2.34, 5.46, 5.99], [3.29, 10.69, 1.2], [8.59, 3.57, 13.51], [14.37, 8.97, 12.9], [11.71, 12.33, 2.45]], "S": [[2.78, 3.29, 5.49], [11.87, 2.66, 4.43], [14.5, 3.91, 7.67], [8.62, 2.25, 4.27], [0.84, 7.0, 13.44], [5.07, 7.42, 3.79], [8.1, 5.65, 3.61], [10.42, 5.12, 1.2], [6.51, 12.89, 4.47], [11.26, 10.5, 13.19], [3.08, 7.48, 10.33], [3.64, 8.8, 6.83], [4.56, 6.58, 9.26], [7.0, 13.7, 10.59], [11.39, 8.98, 3.03], [12.73, 3.12, 0.59], [2.7, 9.78, 3.27], [6.8, 4.43, 12.39], [0.21, 2.72, 0.68], [8.98, 5.64, 14.35], [1.57, 11.16, 4.27], [4.64, 13.93, 8.02], [8.66, 13.84, 0.09], [3.76, 1.8, 1.86], [13.5, 6.46, 1.7], [11.84, 0.34, 11.65], [9.87, 8.79, 1.68], [9.58, 5.29, 6.21], [3.91, 12.7, 2.1], [11.9, 13.51, 10.13]], "Se": [[0.27, 13.74, 7.8], [13.74, 1.72, 4.95], [6.31, 6.27, 2.38], [14.42, 11.58, 10.87], [5.82, 10.86, 4.96], [13.86, 7.49, 4.87], [8.77, 2.29, 2.06], [5.41, 8.3, 8.04], [4.18, 6.59, 14.32], [11.91, 9.44, 6.48], [14.5, 9.87, 0.64], [2.73, 10.68, 7.63], [10.21, 11.13, 6.83], [13.84, 10.32, 7.33], [1.42, 13.36, 0.0], [1.61, 10.19, 11.77], [2.92, 12.13, 5.77], [12.9, 12.59, 4.52], [6.08, 0.62, 12.19], [4.61, 13.7, 0.18], [5.92, 4.22, 6.28], [1.13, 2.24, 13.23], [8.57, 11.93, 1.24], [12.65, 14.43, 8.18], [13.93, 12.13, 0.45], [10.29, 1.17, 5.15], [4.34, 11.99, 13.09], [9.08, 10.0, 10.3], [11.2, 3.13, 8.46], [0.18, 2.68, 9.58], [9.54, 11.39, 12.13], [5.48, 12.53, 9.66], [5.67, 9.29, 11.67], [7.3, 0.65, 1.21], [9.49, 12.51, 3.3], [0.3, 5.27, 4.71], [9.83, 1.31, 11.27], [4.85, 3.11, 9.66], [14.23, 6.05, 10.49], [5.42, 9.48, 1.08], [1.23, 7.34, 9.11], [4.16, 1.38, 11.19], [2.15, 7.25, 0.74], [10.23, 3.58, 11.71], [6.27, 0.63, 7.28], [0.69, 0.0, 12.59], [13.1, 10.15, 9.64], [7.85, 5.11, 9.1], [4.99, 2.86, 0.26], [12.22, 0.15, 1.86], [7.7, 13.57, 6.21], [12.45, 6.58, 9.14], [5.03, 1.48, 3.64], [8.57, 9.48, 6.83], [7.75, 8.31, 11.26], [7.7, 9.48, 4.65], [1.61, 1.09, 8.82], [10.64, 8.58, 14.1], [3.07, 6.44, 3.85], [3.53, 4.36, 13.77]]}}, "density": {"method": "The volume that VASP's r²SCAN+rVV10 gave after the learned potential's quench.", "known_error": "It was about 4% under the measured density in 32 chalcogenide glasses and films.", "g_per_cm3": 3.67}, "thermal_conductivity": {"method": "Calculated by the harmonic theory of Allen and Feldman, in r²SCAN+rVV10 without spin, by our plane-wave PAW DFT code. That relaxed the cell's atoms again at its volume, to 0.003 eV/Å, and found its force constants by perturbation theory, at 300 eV and Γ. They were interpolated to 4×4×4 wavevectors, with the long-ranged forces of the Born charges. A mode's diffusivity sums its couplings to the others by the heat flux, and we gave that sum's delta function a Gaussian's standard deviation of 0.4 meV, which is four spacings of the lower half of the modes. The modes have Bose–Einstein statistics, and the structure is frozen at every temperature. Anharmonicity, the long free paths of sound waves, any electrons' heat and a film's interfaces are left out.", "known_error": "It usually reads low, and it failed its check on changes. For about 35 chalcogenide glasses and films at room temperature, it gave a median of about 0.75 of the measured value, and 0.6 to 1.15 for eight in ten. Most bulk selenides read about 0.7, as did Ge₂Sb₂Te₅, the best-measured film, while one laboratory's films and two Te-rich glasses mostly read high. It followed the changes among bulk Ge–Ga–Se glasses, but among like tellurides it did worse than assuming none. Other temperatures are unchecked, and many such glasses soften or crystallise below 600 K.", "at_300_k_w_per_m_k": 0.124, "along_x_y_and_z_at_300_k_w_per_m_k": [0.133, 0.123, 0.116], "by_temperature_w_per_m_k": {"100 K": 0.116, "150 K": 0.121, "200 K": 0.123, "250 K": 0.123, "300 K": 0.124, "400 K": 0.125, "500 K": 0.125, "600 K": 0.125}}, "dielectric_response": {"method": "Perturbation theory in r²SCAN+rVV10 by our DFT code, on one shifted k-point, with the ions' part from the harmonic modes at Γ. One soft mode can dominate that part in a cell.", "known_error": "These weren't checked against measurements, and defect levels in a quenched cell's gap can inflate them. In 99 chalcogenide cells the electronic constant was a median 6% above that of a method in VASP, and the static one 9%.", "electronic_dielectric_constant": 6.69, "static_dielectric_constant": 8.53, "mean_born_charges_e": {"As": 1.76, "S": -0.48, "Se": -0.17}}, "run_times": ["r²SCAN+rVV10 relaxation, perturbation theory with a field and Allen–Feldman sums in our DFT code (104 atoms): 1,122 s on 16 vCPUs (AMD EPYC)."]}